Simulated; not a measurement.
{"formula": "Be2Si2As3P", "space_group": "C2", "property": "point defect", "of": {"defect": "Be vacancy"}, "method": {"name": "DD-RSH-CAM supercell at one k-point, with the atoms held where r²SCAN left them after a search in PBEsol, and corrected for its size", "program": "VASP 6.6.1, with our DFT code for the band gap and the permittivities, and pydefect 0.10.1 for the correction", "known_error": "This sort of defect wasn't checked systematically, but donors' levels deeper than 0.1 eV were 0.4 eV from measured ones on average, and anion vacancies' 0.2 eV."}, "notes": ["Charges from +2 to −2 were calculated, in a supercell of 48 atoms whose images lie 9.9 Å apart. There, at one mean-value k-point, away from Γ, VASP relaxed 35 defect structures with PBEsol, and then, with r²SCAN, the best at each charge that the defect held. A relaxation stops, often at its first step in the second functional, once it is predicted to gain under 4 meV more in the first or 8 meV in the second, and that gain is counted. One that runs out of steps may have up to 50 meV left. The size correction (after Kumagai and Oba) uses a static permittivity of 10.3 to 10.7 by axis.", "VASP then ran DD-RSH-CAM on four of the defect's structures and on the perfect cell, with the atoms held. Those are the states that were stable in r²SCAN or might become so, and the hybrid hasn't tested any other charge. The valence-band top is the perfect cell's highest level, moved by r²SCAN's step from its k-point to the true top, and the gap of 1.7 eV is DD-RSH-CAM's by our DFT code. DD-RSH-CAM's share of exact exchange falls from 100% at short range to 11% at long range, which is the inverse of the crystal's electronic permittivity, and is half way between at 0.4 Å.", "The remaining notes are on the crystal's structure and ground state.", "The gap in r²SCAN is typically 20 to 30% too narrow, by our tests."], "caution": "Some of these results are doubtful; see the notes after them.", "values": {"stable_charges": null, "transition_levels": null}, "structure": {"cell": {"a": 11.766, "b": 5.283, "c": 5.275, "beta": 116.52}, "sites": [["Be", "4c", 0.1219, 0, 0.8638], ["Si", "4c", 0.1232, 0.5138, 0.379], ["As", "2a", 0, 0.2419, 0], ["As", "4c", 0.25, 0.2577, 0.7682], ["P", "2b", 0, 0.7697, 0.5]], "relaxed_in": "r²SCAN", "starting_structure": "a calculated one from the Open Quantum Materials Database"}, "ground_state": {"method": "r²SCAN", "program": "our DFT code", "energy_above_hull_meV_per_atom": 4, "magnetic_order": "none"}, "notes_on_the_results": {"notes": ["Its levels in DD-RSH-CAM aren't settled, since at a charge of 0 and −1 a carrier has a wide orbital, which in so small a cell gains up to 0.2 eV too much by exchange with itself.", "Counting from the valence-band top, the study from r²SCAN's energies, in HSE06's gap of 1.6 eV, has (+2/0) at 0.09 eV; (0/−1) at 0.35 eV; (−1/−2) at 0.73 eV. That puts (+2/0) 1.51 eV, (0/−1) 1.26 eV and (−1/−2) 0.87 eV below HSE06's conduction-band bottom.", "These further numbers aren't settled. By DD-RSH-CAM's own states, at +2, 0, −1 and −2, (+2/0) lies 0.02 eV above the valence-band top, (0/−1) lies 0.57 eV above the valence-band top and (−1/−2) lies 0.68 eV below the conduction-band bottom. The energy of so spread a hole depends on the cell. At its one k-point, the perfect crystal's highest filled level lies 0.12 eV below the valence-band top, and the hole gains up to 0.21 eV by exchange with itself."]}, "run_times": {"this_property": ["Our DFT code, r²SCAN DFPT permittivity and Born charges with their ground state (8 atoms, 147 k-points, 9×9×9 k-mesh for the density and further k-points of its own for the field's response): 72 s on 16 vCPUs (AMD EPYC).", "Our DFT code, RPA@r²SCAN dielectric matrix at one q-point with its ground state (8 atoms, 6 k-points, 1,317 empty bands, 150 eV screening cutoff): 24 s on 16 vCPUs (AMD EPYC).", "Our DFT code, DD-RSH-CAM single point (8 atoms, 5×5×5 k-mesh): 69 s on 16 vCPUs (AMD EPYC).", "Our DFT code, DD-RSH-CAM's screened stand-in single point with band energies (8 atoms, 5×5×5 k-mesh, bands at 1 k-point): 81 s on 16 vCPUs (AMD EPYC).", "Our DFT code, r²SCAN single point (8 atoms, 60 k-points): 9 s on 4 vCPUs (AMD EPYC).", "Our DFT code, HSE06 single point with band energies, 2 runs (8 atoms, 5×5×5 k-mesh, bands at 1 k-point): 63 to 67 s each on 16 vCPUs (AMD EPYC).", "Our DFT code, r²SCAN single point with band energies (8 atoms, 128 k-points, bands at 4 k-points): 13 s on 4 vCPUs (AMD EPYC).", "Our DFT code, r²SCAN DFPT Γ-point phonons, permittivity and Born charges with their ground state (8 atoms, 147 k-points, 9×9×9 k-mesh for the density and further k-points of its own for the field's response): 96 s on 16 vCPUs (AMD EPYC).", "pydefect, finite-size charge corrections, 27 runs: 2 to 4 s each on 4 vCPUs, summing to 64 s.", "Its runs, timed or not, include those on the perfect crystal, and the semilocal search for the defect's structures."]}}